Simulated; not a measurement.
{"formula": "Mg8Pd2Cu", "space_group": "C2/m", "property": "orbital make-up of the electronic states", "method": {"name": "r²SCAN, with Löwdin's projections of the states", "program": "our DFT code", "known_error": "In our tests on 61 crystals, our DFT code and VASP agreed within 0.05 eV on a centre and 1 point on a share nine times in ten, but another choice of orbitals often changes a share by 10 to 60% of itself, and typically moves a centre by 0.1 eV, or by 0.3 for an early metal's d and 0.7 for a metal's p."}, "notes": ["Our DFT code projects the states on free atoms' orbitals, made orthogonal by Löwdin's method, and our own script averages over energy, so counts and shares are approximate.", "A shell's centre is the mean energy of the middle 80% of its filled states, over all its element's atoms, and its marks are the means around their 10% and 90% points. Its count includes its share of the bonds, so a formally empty shell has one too.", "Energies are from the Fermi level, and states are counted down to −12 eV. A shell may have gaps between its marks, so its centre is a mean and needn't be a level. Weight in a distant band can pull a mark far out, and the centre too.", "Densities of states are of both spins, and are converged to about 5%, except beside narrow peaks and in dips. Those at the Fermi level are averaged over about 0.1 eV, so beside a steep edge they take in its tail."], "caution": "Some of these results are doubtful; see the notes after them.", "structure": {"cell": {"a": 15.199, "b": 4.543, "c": 6.362, "beta": 110.93}, "sites": [["Mg", "4i", 0.1041, 0, 0.4423], ["Mg", "4i", 0.1647, 0, 0.938], ["Mg", "4i", 0.3097, 0, 0.7294], ["Mg", "4i", 0.4774, 0, 0.2294], ["Pd", "4i", 0.317, 0, 0.3168], ["Cu", "2a", 0, 0, 0]], "relaxed_in": "r²SCAN", "starting_structure": "a calculated one from the Alexandria database"}, "values": {"filled_shells": {"Pd 4d": {"electrons_per_atom": 9.7, "centre_eV": -3.3, "lower_mark_eV": -4.0, "upper_mark_eV": -2.6}, "Cu 3d": {"electrons_per_atom": 9.9, "centre_eV": -3.15, "lower_mark_eV": -3.6, "upper_mark_eV": -2.8}}, "states_at_the_fermi_level_per_eV_per_atom": 0.34, "mean_states_per_eV_per_atom_in_ranges_from_the_fermi_level": {"−1.5 to 0 eV": 0.35, "−0.3 to 0 eV": 0.35, "0 to 0.3 eV": 0.32, "0 to 1.5 eV": 0.31}, "shares_at_the_fermi_level_percent": {"Pd 4d": 5, "Cu 3d": 1, "the rest": 94}, "states_at_the_fermi_level_per_eV_per_atom_of_its_element": {"Pd 4d": 0.096, "Cu 3d": 0.051}}, "ground_state": {"method": "r²SCAN", "program": "our DFT code", "energy_above_hull_meV_per_atom": 42, "magnetic_order": "none"}, "notes_on_the_results": {"notes": ["Within 1.5 eV of the Fermi level the density of states, per eV and atom and averaged over about 0.1 eV, is highest (0.39) at −0.70 eV. Within 1.5 eV of the Fermi level it is lowest (0.29) at +0.45 eV.", "The rest of the states lies in shells that aren't named, such as most elements' outer s, or in no orbital, as between the atoms. At the Fermi level it is so large that the named shells are a poor description. Most metals' empty p shells aren't projected on, so their neighbours' counts and shares take in part of that weight."]}, "run_times": {"this_property": ["Our DFT code, r²SCAN single point with density of states (11 atoms, 384 k-points, 2,475-point k-mesh for the density of states): 51 s on 16 vCPUs (AMD EPYC)."]}}